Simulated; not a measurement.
{"formula": "SrNp2N4", "space_group": "Cmcm", "property": "Mössbauer parameters", "of": {"nucleus": "237Np"}, "method": {"name": "r²SCAN", "program": "dft", "known_error": "In our tests its isomer shifts missed 6 measured ones by 6 mm/s on average, of a range of 92."}, "notes": ["The parameters are for atoms at rest. They are calculated with harder PAW data than usual. Velocities are for the γ ray of 59.54 keV. The coupling is eQVzz, for the ground level's tabulated quadrupole moment Q of +3886 mb (Stone, IAEA, INDC(NDS)-0833, 2021).", "The isomer shift is against NpAl₂, from the density at the nucleus by a straight line that is fitted to the measured shifts of 6 sites. So few sites, of which only one is in a metal, make the known error itself unsure. The one of Np(VI) was missed by 16 mm/s when it was left out of the fit. We haven't compared this nucleus's calculated couplings with measured ones.", "Spin–orbit coupling is left out, which can move the gradients at and beside Np. In our tests it moved some heavy elements' by next to nothing, and Bi's in Bi₂Se₃ by over half.", "The gradients are those of the magnetic state, whose order, uneven filling of the orbitals or slight distortion can give a site a gradient or an asymmetry that the structure's symmetry forbids.", "The remaining notes are on the crystal's structure and ground state.", "A partly filled 5f shell has several states in r²SCAN, and a calculation can end in one that is up to 0.1 eV per atom above the lowest, with another gap and another ranking of the magnetic orders.", "The ground state's moments on neptunium are the spins alone, without the orbital moments that spin–orbit coupling brings. The real moments on neptunium, and their order, may be quite different, or they may vanish.", "r²SCAN puts the filled 5f levels of neptunium too high and the empty ones too low, so the real gap may be much wider than r²SCAN's.", "The ground state's two gaps alone don't show whether spin–orbit coupling has inverted the bands.", "With spin–orbit coupling a gap in r²SCAN is usually too narrow, unless the bands are inverted, so it needn't be nearer the real one than the gap without.", "r²SCAN can choose the wrong magnetic order, or give one to a crystal that really has none."], "values": {"sites": {"Np": {"isomer_shift_mm_per_s": -27, "quadrupole_coupling_mm_per_s": null}}}, "structure": {"cell": {"a": 3.51, "b": 11.569, "c": 10.614}, "sites": [["Sr", "4c", 0, 0.1009, 0.25], ["Np", "8f", 0, 0.3652, 0.0674], ["N", "4a", 0, 0, 0], ["N", "4c", 0, 0.4346, 0.25], ["N", "8f", 0, 0.2742, 0.5957]], "relaxed_in": "r²SCAN", "starting_structure": "a calculated one from the Open Quantum Materials Database"}, "ground_state": {"method": "r²SCAN", "program": "dft", "energy_above_hull_meV_per_atom": 0, "magnetic_order": "antiferromagnetic"}, "notes_on_the_results": {"notes": ["At Np the calculation gives a quadrupole coupling eQVzz of +51.98 mm/s, from Vzz = +26.6 at 48° to its shortest bond (to N) and η = 0.25, with Vzz in 10²¹ V/m².", "No quadrupole coupling is given as a value, since the f shell may be partly filled, and this calculation can't be relied on for which of its orbitals are filled.", "No hyperfine field is given, since at Np it usually comes mostly from the 5f electrons' orbital moment, which needs spin–orbit coupling."]}, "run_times": {"this_property": ["r²SCAN single point with electric field gradients (28 atoms, 96 k-points, spin-polarised, 800 eV cutoff): 4.7 min on 16 vCPUs (Intel Xeon)."]}}